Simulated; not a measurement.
{"formula": "VRuSb", "space_group": "F-43m", "property": "Seebeck coefficient against doping and temperature", "of": {"carriers": "holes"}, "method": {"name": "Boltzmann equation at a constant relaxation time, on HSE06's bands with spin–orbit coupling", "program": "The DFT code and BoltzTraP2 26.3.1", "known_error": "In our tests on 16 doped crystals with gaps under 1 eV in r²SCAN, it missed 66 measured coefficients by 20 μV/K in the median, and nine in ten by under 70. Our tests had bands that were fitted to HSE06's levels at fewer k-points."}, "notes": ["In an intermetallic compound of a transition metal, HSE06 can make the gap far too wide.", "Each mass is that of one parabolic band with as many holes and the same conductivity or Seebeck coefficient. Those are of the holes alone, and count the undoped crystal's own among them.", "While one sign of carrier conducts, the coefficient depends on how the relaxation time changes with energy, and not on its length. The second set of values has scattering in proportion to the density of states, which in doped crystals missed measurements by more, nearly always falling short, and sometimes had the wrong sign.", "Doping only moves the Fermi level in the static crystal's bands, which is crude at 10²¹ per cm³. Phonon drag and polarons are left out, and whether the crystal can be so doped or so heated isn't calculated."], "caution": "Some of these results are doubtful; see the notes after them.", "values": {"net_doping_per_cm3": [1e+18, 1e+19, 1e+20, 1e+21], "seebeck_coefficient_microvolt_per_K": {"300 K": [611, 414, 229, 86], "600 K": [719, 522, 326, 151], "900 K": [407, 573, 386, 202]}, "seebeck_coefficient_with_scattering_by_density_of_states_microvolt_per_K": {"300 K": [534, 338, 158, 51], "600 K": [645, 447, 255, 95], "900 K": [426, 500, 311, 132]}, "conductivity_over_relaxation_time_1e18_per_ohm_m_s": {"300 K": [0.036, 0.36, 3.5, 34], "600 K": [0.034, 0.34, 3.4, 33], "900 K": [0.061, 0.32, 3.2, 31]}, "undoped_seebeck_coefficient_microvolt_per_K": {"600 K": 44, "900 K": 77}, "undoped_seebeck_coefficient_with_scattering_by_density_of_states_microvolt_per_K": {"600 K": 190, "900 K": 168}, "undoped_conductivity_over_relaxation_time_1e18_per_ohm_m_s": {"600 K": 0.0009, "900 K": 0.05}, "undoped_carriers_of_each_sign_per_cm3": {"600 K": 1.4e+16, "900 K": 8.6e+17}, "fermi_level_below_the_valence_band_top_eV": {"300 K": [-0.11, -0.05, 0.02, 0.14], "600 K": [-0.29, -0.17, -0.05, 0.11], "900 K": [-0.46, -0.31, -0.13, 0.07]}, "conductivity_mass_in_electron_masses": {"300 K": [0.79, 0.79, 0.8, 0.82], "600 K": [0.82, 0.82, 0.83, 0.86], "900 K": [0.88, 0.88, 0.89, 0.92]}, "seebeck_mass_in_electron_masses": {"300 K": [2.5, 2.5, 2.6, 3.0], "600 K": [2.9, 2.9, 2.9, 3.1], "900 K": [3.1, 3.1, 3.1, 3.2]}, "highest_power_factor_over_relaxation_time_1e10_W_per_m_K2_s": {"300 K": 26, "600 K": 75, "900 K": 120}, "doping_at_that_power_factor_per_cm3": {"300 K": 6e+20, "600 K": 1e+21, "900 K": 1e+21}, "seebeck_coefficient_at_that_power_factor_microvolt_per_K": {"300 K": 114, "600 K": 151, "900 K": 202}, "gap_of_these_bands_eV": 1.05}, "structure": {"cell": {"a": 6.007}, "sites": [["V", "4a", 0, 0, 0], ["Ru", "4c", 0.25, 0.25, 0.25], ["Sb", "4b", 0.5, 0.5, 0.5]], "relaxed_in": "r²SCAN", "starting_structure": "a calculated one from the Materials Project"}, "ground_state": {"method": "r²SCAN", "program": "dft", "energy_above_hull_meV_per_atom": 14, "magnetic_order": "none"}, "notes_on_the_results": {"notes": ["HSE06's levels were calculated at every k-point. A rough fit to them, from r²SCAN's bands, served only to choose the first of those k-points.", "The bands have a gap of 1.05 eV, against a gap of 0.42 eV in r²SCAN with spin–orbit coupling.", "Within 0.3 eV of their top, the valence bands have maxima at L (4 valleys), at L (4 valleys, 0.05 eV lower) and at W (6 valleys, in one spin–orbit branch, 0.29 eV lower). Valleys with a barrier of under 15 meV between them count as one. Where the coupling parts the spins, a valley that is named for a point may lie beside it. Where two bands cross, the interpolation can make the crossing look like a valley.", "The sums count the calculated bands' states within 1.2 eV of the band edges, with BoltzTraP2's limit on the Fermi function's argument (fd._FD_XMAX) set to 60. For the second set, our script finds the mean squared velocity at each energy in bins of 0.005 meV, on up to eight randomly shifted k-meshes.", "BoltzTraP2 interpolated the bands from 202 k-points that symmetry leaves distinct, and misses further points near the edges by about 1 meV. As a check, the sums were repeated with those further points in the interpolation, with other random shifts. That changes the given tables of Seebeck coefficients and conductivities by 1% or less, with a coefficient's size taken as at least 86 μV/K and at most 500.", "The undoped crystal's own electrons and holes change the coefficient by 10 μV/K or more up to 10¹⁹ per cm³ at 900 K, and the second set's often at heavier doping and lower temperature too. Those values hang on the gap, and on giving electrons and holes the same relaxation time.", "The undoped values hang on the gap, and the coefficient above all on the assumption that electrons and holes have the same relaxation time. At 600 K they hold only for a perfect crystal, since a real one's defects can outnumber so few carriers. At 300 K so few carriers cross the gap that they aren't given.", "The highest power factor is sought among the dopings of 10¹⁷ to 10²¹ per cm³ that give the coefficient the carriers' own sign, and leave the Fermi level within 0.5 eV of the gap. At 600 and 900 K it is still rising at one of those limits.", "The remaining notes are on the crystal's structure and ground state.", "In r²SCAN, a gap as narrow as this crystal's is often half the real one, or less."]}, "run_times": {"this_property": ["r²SCAN+SOC single point with band energies, 6 runs (3 atoms, 7×7×7 k-mesh): from 11 s (bands at 19 k-points) to 25 s (bands at 134 k-points) on 4 vCPUs (AMD EPYC), summing to 89 s.", "Gaussian-process model of a hybrid's correction to the bands, 4 runs: 1 to 3 s each on 4 vCPUs (AMD EPYC), summing to 9 s.", "HSE06+SOC single point with band energies, 6 runs (3 atoms, 5×5×5 k-mesh, light settings): from 40 s (bands at 28 k-points) to 6.9 min (bands at 283 k-points) on 16 vCPUs, summing to 11 min.", "BoltzTraP2, band interpolation and Boltzmann transport, 2 runs (3 atoms, 14 bands): 40 s (242 irreducible k-points) and 44 s (202 irreducible k-points) on 4 vCPUs (Intel Xeon).", "BoltzTraP2, band interpolation and search for valleys (3 atoms, 14 bands, 202 irreducible k-points): 6 s on 4 vCPUs (Intel Xeon).", "Together these used 3.2 vCPU-hours."]}}